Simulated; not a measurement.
{"formula": "C11H13ON4Cl", "space_group": "P1", "property": "spin–orbit splittings at the band edges", "method": {"name": "r²SCAN with spin–orbit coupling", "program": "dft", "known_error": "In our tests on 11 semiconductors with no atom heavier than tellurium, r²SCAN's split-off energies were typically 5% under the measured ones (in Carrier and Wei, arXiv:cond-mat/0403409), while its gaps are usually too narrow, and its spin splittings have had only one test against measurement (Sakano et al., arXiv:1205.3005)."}, "notes": ["The bands, and so the gap, were made self-consistent with spin–orbit coupling, with no atom moved.", "Coordinates of k are in the reciprocal axes of the conventional cell.", "The remaining notes are on the crystal's structure and ground state.", "In a crystal of molecules, the gap in r²SCAN+rVV10 was typically 35 to 45% narrower than by G₀W₀ in our tests."], "structure": {"cell": {"a": 4.467, "b": 5.232, "c": 11.937, "alpha": 97.33, "beta": 92.77, "gamma": 94.1}, "sites": [["C", "1a", 0, 0, 0], ["C", "1a", -0.0124, 0.2529, 0.5761], ["C", "1a", 0.1362, 0.8778, 0.458], ["C", "1a", 0.1664, 0.1927, 0.6658], ["C", "1a", 0.2992, 0.8289, 0.143], ["C", "1a", 0.3171, 0.8191, 0.5474], ["C", "1a", 0.3342, -0.0216, 0.6507], ["C", "1a", 0.4352, 0.586, 0.1714], ["C", "1a", 0.6215, 0.0753, 0.838], ["C", "1a", 0.8174, 0.9325, 0.8913], ["C", "1a", 0.9782, 0.0976, 0.4726], ["H", "1a", 0.1226, 0.7547, 0.3776], ["H", "1a", 0.1965, 0.6591, 0.9828], ["H", "1a", 0.1975, 0.1303, 0.9884], ["H", "1a", 0.1711, 0.3162, 0.7459], ["H", "1a", 0.1774, 0.9148, 0.214], ["H", "1a", 0.2574, 0.4457, 0.191], ["H", "1a", 0.4468, 0.6519, 0.5366], ["H", "1a", 0.4789, 0.9741, 0.1287], ["H", "1a", 0.5887, 0.6351, 0.247], ["H", "1a", 0.5563, 0.2683, 0.8605], ["H", "1a", 0.7687, 0.5764, 0.0677], ["H", "1a", 0.8688, 0.1086, 0.0619], ["H", "1a", 0.8573, 0.4196, 0.5884], ["O", "1a", 0.5828, 0.465, 0.0789], ["N", "1a", 0.0902, 0.7667, 0.0437], ["N", "1a", 0.529, 0.9237, 0.7401], ["N", "1a", 0.6603, 0.6985, 0.7326], ["N", "1a", 0.835, 0.7045, 0.824], ["Cl", "1a", 0.7688, 0.1856, 0.3588]], "relaxed_in": "r²SCAN+rVV10", "starting_structure": "a measured one from the Crystallography Open Database"}, "values": {"r²SCAN_gap_without_the_coupling_eV": 3.37, "r²SCAN_gap_with_the_coupling_eV": 3.37, "valence_top_at": "zone-boundary point k = (0.5, 0, −0.5)", "conduction_bottom_at": "zone-boundary point k = (0, 0.5, −0.5)", "valence_spin_splitting_meV": 0, "valence_spin_splitting_coefficient_α_eV_Å": "under 0.05", "conduction_spin_splitting_meV": 0, "conduction_spin_splitting_coefficient_α_eV_Å": "under 0.05"}, "ground_state": {"method": "r²SCAN+rVV10", "program": "dft", "energy_above_hull_meV_per_atom": 285, "magnetic_order": "none"}, "notes_on_the_results": {"notes": ["Without the coupling, neither edge is a threefold level that lies clear of the other bands, so no split-off energy is given.", "Spins at the valence edge: the band's two branches lie within 1 meV of each other. Near the zone-boundary point k = (0.5, 0, −0.5) they have no splitting that is linear in k, or one with a coefficient under 0.05 eV Å. The fit gives about 0.005, which is too small to be resolved here.", "Spins at the conduction edge: the band's two branches lie within 1 meV of each other. Near the zone-boundary point k = (0, 0.5, −0.5) they have no splitting that is linear in k, or one with a coefficient under 0.05 eV Å.", "The remaining notes are on the crystal's structure and ground state.", "Its volume ends 7% smaller than in the measured structure from which it began. The calculation leaves out thermal and zero-point expansion."]}, "run_times": {"this_property": ["r²SCAN single point, 2 runs (30 atoms): 7 s (40 k-points) and 19 s (168 k-points) on 16 vCPUs (AMD EPYC).", "r²SCAN single point with band energies, 2 runs (30 atoms, 40 k-points): 20 s (bands at 132 k-points) and 20 s (bands at 45 k-points) on 16 vCPUs.", "r²SCAN+SOC single point with band energies (30 atoms, 40 k-points, with a search for the band edges over many further k-points): 45 s on 16 vCPUs (AMD EPYC).", "Together these used 30 vCPU-minutes."]}}